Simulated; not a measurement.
{"formula": "TaNbNiRh", "space_group": "P4mm", "property": "relaxed structure and formation energy", "method": {"name": "r²SCAN", "program": "dft", "known_error": "On alloys and other crystals with few anions or none in our tests, it missed measured formation enthalpies by 0.05 eV per atom and volumes by 1.5% on average. Its competing phases and elements may have used any of our builds. Put on one zero, their energies agreed within 0.13 meV per atom in nine of ten, but about one magnetic run in fifty ended in another state."}, "notes": ["A learned potential took the relaxation's first steps, and DFT finished it. No distortion of lower symmetry was looked for, except any that an order of spins or orbitals brings, so the crystal may be unstable against one.", "The values with spin–orbit coupling rest on a further run, with no atom moved. All the others leave it out.", "The hull is built from a list of measured and predicted phases of these elements, in the same method. Most of those were relaxed by a learned potential and then loosely by DFT, which in a few left the potential's cell as it was.", "In our tests the cohesive energies of 22 transition metals missed by 0.4 eV per atom on average, and a compound carries its elements' errors in proportion.", "The states at the Fermi level are averaged over about 0.1 eV.", "Our list of phases has no other structure of this formula, so none was compared."], "values": {"formation_energy_eV_per_atom": -0.328, "energy_above_hull_meV_per_atom": 66, "cohesive_energy_eV_per_atom": 6.45, "band_gap_eV": 0.0, "states_at_fermi_level_per_eV_per_atom": 0.52, "unenhanced_sommerfeld_coefficient_mJ_per_K2_per_mol_of_atoms": 1.23, "density_g_per_cm3": 11.93, "volume_Å3_per_atom": 15.15, "magnetic_order": "none", "formation_energy_with_spin_orbit_eV_per_atom": -0.331, "band_gap_with_spin_orbit_eV": 0.0, "states_at_fermi_level_with_spin_orbit_per_eV_per_atom": 0.53, "dimensions_of_bonding": 3, "is_polar": true, "nearest_neighbours_Å": {"Nb–Ni": 2.56, "Ta–Rh": 2.65}, "neighbours": {"Ta": "4 Rh at 2.65 Å, 4 Nb at 2.91 Å, 2 Ni at 2.91 and 3.05 Å and 4 Ta at 3.19 Å", "Nb": "4 Ni at 2.56 Å, 2 Rh at 2.74 and 3.23 Å, 4 Ta at 2.91 Å and 4 Nb at 3.19 Å", "Ni": "4 Nb at 2.56 Å, 4 Rh at 2.72 Å and 2 Ta at 2.91 and 3.05 Å", "Rh": "4 Ta at 2.65 Å, 4 Ni at 2.72 Å, 2 Nb at 2.74 and 3.23 Å and 4 Rh at 3.19 Å"}, "shortest_distances_of_other_pairs_Å": {"Ni–Ni": 3.19}, "lowest_mixture_of_other_formulas": [{"formula": "TaNi3", "space_group": "I4/mmm", "share_of_atoms": 0.333, "formation_energy_eV_per_atom": -0.341, "structure_is_from": "the Materials Project"}, {"formula": "TaNb5Rh2", "space_group": "P-4m2", "share_of_atoms": 0.3, "formation_energy_eV_per_atom": -0.324, "structure_is_from": "OQMD"}, {"formula": "TaRh2", "space_group": "I4_1/amd", "share_of_atoms": 0.2, "formation_energy_eV_per_atom": -0.633, "structure_is_from": "our own calculations"}, {"formula": "Ta3Nb3Rh2", "space_group": "Pmm2", "share_of_atoms": 0.167, "formation_energy_eV_per_atom": -0.342, "structure_is_from": "OQMD"}], "energy_above_that_mixture_meV_per_atom": 66}, "structure": {"cell": {"a": 3.188, "c": 5.961}, "sites": [["Ta", "1a", 0, 0, 0], ["Nb", "1b", 0.5, 0.5, 0.308], ["Ni", "1a", 0, 0, 0.5121], ["Rh", "1b", 0.5, 0.5, 0.767]], "relaxed_in": "r²SCAN", "before_relaxation": {"source": "a calculated one from the Alexandria database", "space_group": "P4mm", "cell": {"a": 3.224, "c": 5.982}, "sites": [["Ta", "1a", 0, 0, 0], ["Nb", "1b", 0.5, 0.5, 0.3049], ["Ni", "1a", 0, 0, 0.5115], ["Rh", "1b", 0.5, 0.5, 0.7681]]}}, "notes_on_the_results": {"notes": ["The formation energy is relative to bcc Ta, bcc Nb, ferromagnetic fcc Ni and fcc Rh.", "No lower state came from starting with parallel or opposed spins."]}, "run_times": {"relaxation_and_ground_state": ["The learned potential PET-OMat, first guess at the structure, which DFT may not use (4 atoms): 11 s on 4 vCPUs (AMD EPYC).", "r²SCAN single point, 9 runs: from 6 s (4 atoms, 512 k-points, light settings) to 24 s (8 atoms, 256 k-points, spin-polarised, light settings) on 4 vCPUs, summing to 2.1 min.", "r²SCAN relaxation (4 atoms, 576 k-points, 6 steps): 17 s on 4 vCPUs (Intel Xeon).", "r²SCAN relaxation (4 atoms, 3,388 k-points, 5 steps): 15 s on 16 vCPUs (AMD EPYC).", "r²SCAN single point with band energies (4 atoms, 720 k-points, bands at 325 k-points): 13 s on 4 vCPUs (AMD EPYC).", "r²SCAN single point with density of states (4 atoms, 2,250 k-points): 15 s on 4 vCPUs (AMD EPYC).", "r²SCAN+SOC single point with density of states (4 atoms, 2,250 k-points): 21 s on 16 vCPUs (Intel Xeon).", "Together these used 22 vCPU-minutes."]}}